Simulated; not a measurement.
{"material": "amorphous SiO₂/largely crystalline HfO₂ with an oxide layer of Pr, at 10.9×10¹⁴ cations/cm²", "family": "thinner and thicker dipole layers between amorphous silica and largely crystalline hafnia", "design": {"dopant": "Pr", "codopant": null, "share": 50, "cations": 12}, "added_cations_1e14_per_cm2": {"Pr": 10.88}, "method": "Learned potentials made this structure. NEP89 quenched the two films, and PET-MAD relaxed them, and then, with every mass set to 25 u, melted the middle of the stack at 5000 K, held it at 3200 K for 4.5 ps, cooled it to 1400 K in 9 ps and then to 100 K, and relaxed it. r²SCAN in our DFT code at 500 eV (PAW, Γ point, dipole correction) then relaxed it for up to 12 steps, towards 0.12 eV/Å. Atoms tagged 0 stayed where the potentials put them, and those tagged 2 moved as one body. The undoped stacks' and crystalline oxides' values were calculated beforehand in our DFT code, with the same PAW files. A threshold shift is the vacuum step of a blank, which is the same stack with a layer of HfO₂, less this stack's. The learned potential is poor for open 4f shells, so it melted La in place of Pr, and only the DFT relaxation tells the two apart. There Pr is trivalent, with its 4f electrons held in the core, so their levels are left out of the gap. The blank's layer has as many cations as this one. What HSE06 adds to the blank is taken from a blank with eight. No cell was tested for whether bonds still join the silica to the hafnia.", "check_against_measurements": "At this dose the method failed its check. With La, Al and Y, mean shifts from the blank were 0.37 V off, where predicting no shift gives 0.29, though the three came out in the measured order. From the stack with no layer, which wasn't the check's zero, they were 0.20 V off. The measured values were interpolated or scaled from other doses, and the other elements and quantities are unchecked at this one. No measured shift was compared for Pr.", "limits": "There is no silicon channel, gate metal or fixed charge, and the layer was put at the interface by hand. The potentials have no explicit long-range electrostatics. PET-MAD's energies favour large dipoles more than r²SCAN's do, so it probably exaggerates differences between layers. The slab's free faces can set its gap. The melt's height is fixed by an assumed volume for each oxide, which the added thickness mostly repeats.", "note": "This is one small glass. Its step scatters from glass to glass by 0.6 to 1.2 V, depending on the layer, so only the mean of many is a prediction. A state's shares are as our DFT code divides it among the atoms, and another division would give other shares.", "caution": "Some of these results are doubtful; see the notes after them.", "zero_of_the_shifts": "The blank only adds HfO₂ to HfO₂, which should shift nothing, yet its vacuum step lies 0.41 ± 0.05 V from that of the stack with no layer, for an unknown cause. So the zero of these shifts is unsure by about that much, and those from the blank were mostly more negative than the measured ones.", "threshold_shift_of_all_cells_V": {"mean": -0.858, "standard_error": 0.08, "cells": 127, "mean_from_the_stack_with_no_layer": -0.445}, "r2SCAN": {"vacuum_step_hafnia_less_silica_eV": -0.813, "slab_gap_eV": 3.893, "highest_filled_state_shares": {"O": 0.94, "Si": 0.0, "Hf": 0.03, "Pr": 0.03}, "lowest_empty_state_shares": {"O": 0.42, "Si": 0.01, "Hf": 0.54, "Pr": 0.03}, "threshold_shift_V": -1.018, "largest_force_left_eV_per_angstrom": 0.106, "dopants": {"Pr": {"effective_coordination_number": 5.8, "oxygen_bond_angstrom": 2.434, "share_of_its_oxygens_on_Si": 0.47, "share_of_its_oxygens_on_Hf": 0.51}}, "Si_O_Si_bridges": 40, "oxygens_on_one_Si": 16, "O_O_bonds": 0}, "structure_from_the_learned_potentials": {"cell_angstrom": [10.5, 10.5, 31.0], "elements": "O Si O Si O O O Si Si Si Si O O O O O O O Si O O O O O O O O Si Si O O O Si Si Si Si O O O O O Si O Si Si O O Si O O O Si Si Si O O Si O O O O O O O O O O Si Si O O Si O O O Hf Hf O O O O Hf Hf O O Hf O O O Hf Hf O Hf O O O O O O Hf Hf Hf O Hf Hf O O O O O O O O O Hf Hf Hf O O O O Hf Hf O O O Hf O O Hf O Hf Hf O Hf O O O O Hf O O O O O O O Pr Pr O Pr Pr Pr O Pr O Pr O O O O Pr O O O O Pr O O O O Pr Pr Pr", "tags": "000111001000100001110011001000101100001100001110000111111100111110111110122111221122221221111121112222111211111111122221222222111121212122122222111111111111111111111111111111", "positions_angstrom": [[5.39, 8.342, 5.799], [2.246, 3.444, 5.882], [2.34, 6.485, 7.866], [0.546, 7.098, 15.165], [8.836, 4.559, 10.704], [2.268, 0.221, 14.189], [1.194, 2.421, 5.165], [0.856, 8.887, 6.381], [7.417, 4.191, 9.955], [4.861, 2.137, 6.497], [2.404, 6.354, 6.237], [0.125, 1.775, 7.49], [9.993, 9.248, 10.124], [1.341, 10.381, 5.943], [5.27, 7.155, 8.114], [6.27, 3.005, 6.509], [5.158, 4.375, 8.357], [0.571, 9.392, 19.832], [1.314, 1.638, 11.246], [6.41, 8.992, 12.974], [3.773, 2.955, 5.59], [7.704, 4.504, 8.393], [10.316, 0.517, 17.119], [1.674, 6.841, 13.995], [3.962, 6.274, 5.869], [1.108, 8.76, 7.978], [2.358, 7.875, 10.188], [6.443, 4.4, 7.362], [5.823, 9.786, 6.412], [7.312, 9.922, 5.823], [8.021, 10.406, 10.66], [1.628, 7.661, 5.642], [5.894, 5.445, 12.351], [5.074, 2.672, 12.089], [0.986, 2.712, 8.47], [5.941, 8.342, 8.97], [6.418, 5.698, 6.37], [5.719, 9.681, 8.041], [2.159, 0.282, 11.582], [0.52, 5.364, 11.669], [4.353, 1.982, 8.048], [0.433, 1.247, 5.986], [5.031, 0.62, 5.939], [8.786, 10.09, 6.376], [9.504, 10.277, 11.367], [9.637, 6.474, 14.577], [5.363, 8.546, 10.46], [1.553, 7.498, 8.88], [9.752, 8.802, 6.113], [9.444, 0.815, 5.524], [1.853, 4.984, 5.547], [3.153, 0.192, 12.886], [10.373, 5.111, 10.195], [5.202, 8.424, 12.084], [10.208, 1.239, 11.445], [4.785, 4.212, 12.726], [5.584, 0.717, 17.198], [4.29, 1.434, 12.88], [0.121, 3.906, 9.117], [8.699, 10.322, 7.991], [7.578, 8.202, 9.127], [6.363, 5.104, 10.816], [4.978, 6.805, 12.38], [0.208, 6.557, 9.441], [1.608, 1.874, 9.679], [2.088, 3.343, 7.481], [1.619, 2.807, 12.261], [8.527, 9.497, 9.354], [5.069, 2.928, 9.181], [6.648, 2.742, 9.695], [6.771, 0.542, 18.33], [5.295, 6.881, 6.512], [0.361, 8.678, 15.525], [7.724, 0.489, 25.831], [7.396, 9.239, 24.018], [4.395, 5.755, 21.759], [0.147, 9.106, 17.627], [8.659, 2.247, 14.672], [10.165, 0.494, 25.78], [4.868, 9.246, 23.822], [0.699, 7.535, 22.072], [1.928, 3.995, 20.404], [1.034, 3.989, 24.306], [2.473, 3.988, 25.833], [4.914, 7.494, 25.78], [8.87, 5.739, 25.407], [0.73, 3.987, 22.184], [7.724, 3.989, 25.835], [2.147, 2.239, 24.019], [10.043, 2.159, 21.682], [7.252, 7.755, 20.671], [3.541, 5.524, 19.902], [7.309, 3.748, 20.502], [6.254, 9.63, 21.169], [2.474, 0.488, 25.833], [8.752, 0.524, 21.873], [6.114, 1.982, 16.294], [0.759, 0.435, 22.202], [7.396, 2.241, 24.019], [3.619, 5.739, 25.408], [3.62, 9.238, 25.406], [6.284, 3.991, 24.308], [8.28, 10.03, 15.044], [9.776, 5.734, 21.716], [10.017, 9.282, 21.644], [2.146, 9.239, 24.018], [6.235, 1.942, 20.967], [3.323, 7.439, 21.912], [8.066, 5.763, 20.294], [8.756, 7.547, 22.012], [8.615, 2.21, 19.848], [3.808, 9.076, 19.803], [5.893, 4.223, 21.953], [6.67, 3.932, 18.58], [4.449, 2.414, 21.734], [1.033, 0.489, 24.307], [8.87, 2.24, 25.408], [10.165, 3.995, 25.777], [10.119, 2.246, 23.823], [6.253, 6.906, 16.289], [7.725, 7.489, 25.832], [1.034, 7.49, 24.305], [8.869, 9.239, 25.407], [2.474, 7.488, 25.831], [10.118, 9.248, 23.821], [10.118, 5.748, 23.821], [7.492, 0.462, 20.265], [6.203, 7.34, 19.018], [0.9, 2.257, 20.219], [0.988, 4.397, 16.68], [2.146, 5.738, 24.018], [4.406, 9.132, 21.709], [6.284, 7.489, 24.307], [3.722, 0.537, 21.743], [6.283, 0.489, 24.306], [8.528, 9.217, 20.027], [7.397, 5.738, 24.021], [10.165, 7.494, 25.777], [3.588, 2.663, 19.953], [3.619, 2.238, 25.408], [4.869, 2.245, 23.824], [4.914, 3.993, 25.779], [4.915, 0.491, 25.779], [4.868, 5.748, 23.823], [9.843, 9.476, 12.706], [1.036, 6.345, 16.523], [5.494, 9.889, 16.277], [2.439, 0.542, 19.49], [1.95, 7.409, 19.934], [4.156, 1.135, 17.828], [7.657, 7.872, 14.725], [10.455, 0.455, 14.699], [2.427, 4.489, 13.638], [8.779, 3.872, 21.887], [6.716, 0.841, 14.189], [4.335, 2.763, 10.619], [9.131, 4.163, 13.477], [9.527, 4.168, 17.208], [9.205, 7.793, 17.575], [2.994, 4.195, 15.876], [0.547, 3.808, 14.78], [7.883, 5.996, 17.783], [0.519, 5.531, 20.126], [2.092, 8.69, 17.812], [6.619, 2.454, 12.404], [3.287, 4.074, 22.08], [1.076, 7.836, 11.969], [1.964, 3.829, 18.302], [5.876, 7.301, 22.1], [3.855, 9.226, 12.586], [7.14, 5.558, 13.343], [4.273, 3.572, 17.753], [4.663, 8.11, 17.516], [8.453, 2.189, 17.279]]}, "structure_after_r2SCAN": {"cell_angstrom": [10.5, 10.5, 31.0], "elements": "O Si O Si O O O Si Si Si Si O O O O O O O Si O O O O O O O O Si Si O O O Si Si Si Si O O O O O Si O Si Si O O Si O O O Si Si Si O O Si O O O O O O O O O O Si Si O O Si O O O Hf Hf O O O O Hf Hf O O Hf O O O Hf Hf O Hf O O O O O O Hf Hf Hf O Hf Hf O O O O O O O O O Hf Hf Hf O O O O Hf Hf O O O Hf O O Hf O Hf Hf O Hf O O O O Hf O O O O O O O Pr Pr O Pr Pr Pr O Pr O Pr O O O O Pr O O O O Pr O O O O Pr Pr Pr", "tags": "000111001000100001110011001000101100001100001110000111111100111110111110122111221122221221111121112222111211111111122221222222111121212122122222111111111111111111111111111111", "positions_angstrom": [[5.39, 8.342, 5.799], [2.246, 3.444, 5.882], [2.34, 6.485, 7.866], [0.288, 6.851, 14.965], [8.801, 4.526, 10.695], [2.2, 0.139, 14.112], [1.194, 2.421, 5.165], [0.856, 8.887, 6.381], [7.378, 4.166, 9.944], [4.861, 2.137, 6.497], [2.404, 6.354, 6.237], [0.125, 1.775, 7.49], [9.982, 9.266, 10.118], [1.341, 10.381, 5.943], [5.27, 7.155, 8.114], [6.27, 3.005, 6.509], [5.158, 4.375, 8.357], [0.121, 8.773, 19.455], [1.447, 1.59, 11.174], [6.491, 8.781, 12.842], [3.773, 2.955, 5.59], [7.704, 4.504, 8.393], [10.133, 0.139, 17.052], [1.546, 6.747, 13.904], [3.962, 6.274, 5.869], [1.108, 8.76, 7.978], [2.283, 7.841, 10.234], [6.443, 4.4, 7.362], [5.823, 9.786, 6.412], [7.312, 9.922, 5.823], [8.056, 10.519, 10.637], [1.628, 7.661, 5.642], [5.791, 5.36, 12.33], [5.004, 2.624, 12.077], [0.986, 2.712, 8.47], [5.941, 8.342, 8.97], [6.418, 5.698, 6.37], [5.719, 9.681, 8.041], [2.214, 0.19, 11.5], [0.502, 5.288, 11.64], [4.353, 1.982, 8.048], [0.433, 1.247, 5.986], [5.031, 0.62, 5.939], [8.786, 10.09, 6.376], [9.552, 10.365, 11.323], [9.473, 6.244, 14.204], [5.304, 8.511, 10.43], [1.553, 7.498, 8.88], [9.752, 8.802, 6.113], [9.444, 0.815, 5.524], [1.853, 4.984, 5.547], [3.144, 0.097, 12.852], [10.338, 5.09, 10.18], [5.178, 8.309, 12.049], [10.315, 1.288, 11.386], [4.66, 4.149, 12.694], [5.23, 0.11, 16.695], [4.322, 1.31, 12.83], [0.121, 3.906, 9.117], [8.699, 10.322, 7.991], [7.574, 8.233, 9.168], [6.303, 5.056, 10.791], [4.87, 6.711, 12.314], [0.164, 6.554, 9.445], [1.663, 1.824, 9.598], [2.088, 3.343, 7.481], [1.902, 2.757, 12.108], [8.515, 9.533, 9.368], [5.071, 2.916, 9.174], [6.653, 2.708, 9.642], [6.37, 0.0, 17.886], [5.295, 6.881, 6.512], [-0.024, 8.419, 15.263], [7.258, -0.167, 25.348], [6.93, 8.583, 23.535], [3.937, 5.109, 21.258], [-0.395, 8.664, 17.37], [8.6, 1.897, 14.344], [9.699, -0.162, 25.297], [4.402, 8.59, 23.338], [0.24, 6.86, 21.567], [1.48, 3.334, 19.91], [0.568, 3.333, 23.824], [2.007, 3.332, 25.35], [4.448, 6.838, 25.297], [8.404, 5.083, 24.924], [0.275, 3.37, 21.684], [7.258, 3.333, 25.352], [1.681, 1.583, 23.536], [9.603, 1.502, 21.205], [6.806, 7.119, 20.24], [3.09, 4.872, 19.383], [6.888, 3.106, 20.061], [5.827, 8.994, 20.729], [2.008, -0.168, 25.35], [8.288, -0.125, 21.412], [5.789, 1.371, 15.788], [0.277, -0.22, 21.761], [6.93, 1.585, 23.536], [3.153, 5.083, 24.925], [3.154, 8.582, 24.923], [5.818, 3.335, 23.825], [8.088, 9.96, 15.249], [9.363, 5.095, 21.219], [9.546, 8.64, 21.202], [1.68, 8.583, 23.535], [5.809, 1.302, 20.528], [2.865, 6.796, 21.411], [7.677, 5.128, 19.831], [8.293, 6.898, 21.575], [8.204, 1.574, 19.402], [3.415, 8.409, 19.293], [5.434, 3.589, 21.452], [6.277, 3.304, 18.112], [3.996, 1.76, 21.245], [0.567, -0.167, 23.824], [8.404, 1.584, 24.925], [9.699, 3.339, 25.294], [9.653, 1.59, 23.34], [5.949, 6.358, 15.936], [7.259, 6.833, 25.349], [0.568, 6.834, 23.822], [8.403, 8.583, 24.924], [2.008, 6.832, 25.348], [9.652, 8.592, 23.338], [9.652, 5.092, 23.338], [7.043, -0.172, 19.807], [5.716, 6.624, 18.658], [0.522, 1.567, 19.814], [0.603, 4.044, 16.386], [1.68, 5.082, 23.535], [3.954, 8.499, 21.206], [5.818, 6.833, 23.824], [3.262, -0.11, 21.218], [5.817, -0.167, 23.823], [8.084, 8.572, 19.528], [6.931, 5.082, 23.538], [9.699, 6.838, 25.294], [3.19, 2.041, 19.46], [3.153, 1.582, 24.926], [4.403, 1.589, 23.341], [4.448, 3.337, 25.296], [4.449, -0.165, 25.296], [4.402, 5.092, 23.34], [9.775, 9.543, 12.669], [0.617, 6.032, 16.337], [5.196, 9.203, 15.901], [2.032, -0.079, 18.866], [1.519, 6.812, 19.474], [3.786, 0.557, 17.28], [7.526, 7.703, 14.843], [10.398, 0.283, 14.672], [2.324, 4.49, 13.513], [8.33, 3.232, 21.437], [6.732, 0.544, 13.76], [4.327, 2.716, 10.584], [8.909, 3.966, 13.339], [9.099, 3.733, 16.66], [8.636, 7.347, 16.99], [2.751, 4.184, 15.745], [0.428, 3.499, 14.486], [7.435, 5.37, 17.399], [0.104, 4.89, 19.586], [1.58, 8.295, 17.46], [6.574, 2.493, 12.335], [2.831, 3.431, 21.592], [0.818, 7.724, 11.914], [1.486, 3.026, 17.811], [5.408, 6.661, 21.64], [3.915, 9.168, 12.626], [7.018, 5.429, 13.327], [3.897, 2.993, 17.381], [4.26, 7.446, 17.063], [8.065, 1.594, 16.88]]}, "notes_on_the_results": {"known_limit": "Where our DFT code holds a lanthanide's 4f shell in the core, it uses pslibrary's PAW files with an added f projector. That projector was set by agreement with VASP, so a repeat in VASP isn't wholly independent. "}, "run_times": ["melt and quench of 2 cells with the learned potential PET-MAD, 64 runs (174 atoms): 2,315 to 6,805 s each on 4 vCPUs (AMD EPYC, Intel Xeon).", "r²SCAN relaxation in our DFT code, 128 runs (174 atoms): 188 to 1,014 s each on 16 vCPUs (AMD EPYC, Intel Xeon).", "HSE06 single point in our DFT code, 4 runs (174 atoms): 614 to 946 s each on 16 vCPUs (AMD EPYC, Intel Xeon)."]}